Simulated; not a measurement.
{"formula": "Mg14MnCrO16", "space_group": "Pmmm", "property": "orbital make-up of the electronic states", "method": {"name": "r²SCAN+U (U = 1.7 eV on Mn and 1 eV on Cr), with Löwdin's projections of the states", "program": "our DFT code", "known_error": "In our tests on eleven compounds of Cr to Ni, VASP's U, which acts on other orbitals than our DFT code's, gave the d states 1 to 9 points more of the valence edge, in one made the lowest empty state another band's, and moved the d states' centre up by up to 0.4 eV and the anion's p down by up to 0.6 in the five where those were compared, while another choice of orbitals often changes a share by 10 to 60% of itself."}, "notes": ["Our DFT code projects the states on free atoms' orbitals, made orthogonal by Löwdin's method, and our own script averages over energy, so counts and shares are approximate.", "A shell's centre is the mean energy of the middle 80% of its filled states, over all its element's atoms, and its marks are the means around their 10% and 90% points. Its count includes its share of the bonds, so a formally empty shell has one too.", "What a shell has below the lowest energy that is counted, as in the 2s bands of N, O and F, is left out, so its count can be short.", "Energies are from the valence-band top, and states are counted down to −12 eV. A shell may have gaps between its marks, so its centre is a mean and needn't be a level. Weight in a distant band can pull a mark far out, and the centre too.", "The U lowers the filled states of the shell that it acts on and raises the empty ones, so these figures depend on its size.", "The shares of the highest filled and the lowest empty state are means over any states that are degenerate with them. Those within 0.3 eV can differ, since a flatter band nearby can outweigh that state.", "The rest of the states lies in shells that aren't named, such as most elements' outer s, or in no orbital, as between the atoms. Most metals' empty p shells aren't projected on, so their neighbours' counts and shares take in part of that weight.", "The remaining notes are on the crystal's structure and ground state.", "In our tests on oxides, the gap in r²SCAN with a U missed measured ones by 0.5 eV on average, and was about as often too wide as too narrow.", "r²SCAN+U can choose the wrong magnetic order, or give one to a crystal that really has none.", "With a U, an order of the d orbitals can distort a crystal far more than it really does."], "caution": "The crystal's structure or ground state is in some doubt; see the notes after the results.", "values": {"filled_shells": {"Mn 3d": {"electrons_per_atom": 5.2, "centre_eV": -4.61, "lower_mark_eV": -7.6, "upper_mark_eV": -2.2}, "Cr 3d": {"electrons_per_atom": 4.5, "centre_eV": -2.95, "lower_mark_eV": -7.1, "upper_mark_eV": -0.4}, "O 2p": {"electrons_per_atom": 5.5, "centre_eV": -6.0, "lower_mark_eV": -7.9, "upper_mark_eV": -4.6}}, "shares_within_0.3_eV_of_the_valence_band_top_percent": {"Cr 3d": 70, "O 2p": 23, "the rest": 7}, "shares_within_0.3_eV_of_the_conduction_band_bottom_percent": {"Cr 3d": 76, "O 2p": 13, "the rest": 11}, "shares_of_the_highest_filled_state_percent": {"Cr 3d": 69, "O 2p": 24, "the rest": 7}, "shares_of_the_lowest_empty_state_percent": {"Cr 3d": 75, "O 2p": 12, "the rest": 13}}, "structure": {"cell": {"a": 4.23, "b": 8.41, "c": 8.563}, "sites": [["Mg", "1a", 0, 0, 0], ["Mg", "1g", 0, 0.5, 0.5], ["Mg", "2o", 0.5, 0.2503, 0], ["Mg", "2p", 0.5, 0.252, 0.5], ["Mg", "2s", 0.5, 0, 0.2476], ["Mg", "2t", 0.5, 0.5, 0.2535], ["Mg", "4u", 0, 0.252, 0.2512], ["Mn", "1c", 0, 0, 0.5], ["Cr", "1e", 0, 0.5, 0], ["O", "1b", 0.5, 0, 0], ["O", "1d", 0.5, 0, 0.5], ["O", "1f", 0.5, 0.5, 0], ["O", "1h", 0.5, 0.5, 0.5], ["O", "2m", 0, 0.2525, 0], ["O", "2n", 0, 0.2545, 0.5], ["O", "2q", 0, 0, 0.2408], ["O", "2r", 0, 0.5, 0.263], ["O", "4v", 0.5, 0.2498, 0.2496]], "relaxed_in": "r²SCAN+U (U = 1.7 eV on Mn and 1 eV on Cr)", "starting_structure": "a calculated one from the Materials Project"}, "ground_state": {"method": "r²SCAN+U", "program": "our DFT code", "energy_above_hull_meV_per_atom": 48, "magnetic_order": "antiferromagnetic"}, "notes_on_the_results": {"notes": ["The remaining notes are on the crystal's structure and ground state.", "The crystal's relaxation began in space group P4/mmm with 32 atoms in the primitive cell, and didn't keep that symmetry.", "The lowest calculated mixture of competing phases rests on the fitted energy of Mn, with which that metal's compounds are usually off by 0.1 eV for each of its atoms, and seldom by over 0.3. Alloys and other metal-rich compounds of Mn are left out in r²SCAN+U, and one of them might lower the mixture.", "In rougher runs, whose k-points may differ, another magnetic order lies only 3.3 meV per Mn or Cr atom above the one that is given, and has a gap in r²SCAN+U that is about 0.6 eV wider.", "The electrons with a U may settle in several states, and this is the lowest that a search found in this cell."]}, "run_times": {"this_property": ["Our DFT code, r²SCAN+U single point with density of states (128 atoms, 36 k-points, 175-point k-mesh for the density of states, spin-polarised): 13 min on 16 vCPUs (AMD EPYC)."]}}